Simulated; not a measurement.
{"formula": "Fe2Si", "space_group": "P4/mmm", "property": "plasma frequency and Fermi velocity", "method": {"name": "r²SCAN", "program": "The DFT code and BoltzTraP2 26.3.1", "known_error": "In our tests on 28 metals, its plasma frequencies missed the measured ones by 13% in the median and were mostly too high, most of all in the magnets Fe and FeSn, at 1.7 and 2.6 times the measured."}, "notes": ["BoltzTraP2 interpolated the bands from 702 irreducible k-points. The sums over the Fermi surface are at 300 K, without spin–orbit coupling. The plasma frequency is Drude's, unscreened. All electrons are taken to have one mean free path λ, which isn't calculated. Correlations that make electrons heavier are left out.", "These are the figures of the magnetic order that is given, and can change much with that order.", "The remaining notes are on the crystal's structure and ground state.", "r²SCAN puts the magnetic metals Cr, Fe and Co too low in energy beside many of their compounds, so one that has been made can seem unstable, most of all where that element is among its competing phases.", "r²SCAN can give a metal moments that are too large, or that the real one lacks, and can choose the wrong order."], "caution": "The crystal's structure or ground state is in some doubt; see the notes after the results.", "structure": {"cell": {"a": 2.794, "c": 8.235}, "sites": [["Fe", "1a", 0, 0, 0], ["Fe", "1d", 0.5, 0.5, 0.5], ["Fe", "2g", 0, 0, 0.3264], ["Si", "2h", 0.5, 0.5, 0.1653]], "relaxed_in": "r²SCAN", "starting_structure": "a calculated one from the Alexandria database"}, "values": {"plasma_frequency_eV": 3.88, "rms_fermi_velocity_1e5_m_per_s": 3.49, "resistivity_times_mean_free_path_1e-16_ohm_m2": 13.0, "lowest_plasma_frequency_eV": 2.94, "highest_plasma_frequency_eV": 4.28, "resistivity_times_mean_free_path_along_best_axis_1e-16_ohm_m2": 11.0, "resistivity_times_mean_free_path_along_worst_axis_1e-16_ohm_m2": 19.9, "spin_polarisation_of_current_percent": 9}, "ground_state": {"method": "r²SCAN", "program": "dft", "energy_above_hull_meV_per_atom": 74, "magnetic_order": "ferrimagnetic"}, "notes_on_the_results": {"notes": ["The plasma frequency is 4.28 eV in the ab plane and 2.94 along c, with a root mean square of 3.88.", "The resistivity times λ is 11.0 × 10⁻¹⁶ Ω m² in the ab plane and 19.9 along c, with a harmonic mean of 13.0.", "The mean plasma frequency is 2.87 eV for the majority spin and 2.62 eV for the minority spin, which add in squares. In these sums the two spins have 0.11 and 0.40 states per eV and atom, with root-mean-square velocities of 5.63 and 2.65 × 10⁵ m/s. With one relaxation time, the current's spin polarisation is 9%, in favour of the majority spin.", "The remaining notes are on the crystal's structure and ground state.", "Another structure of this formula, one from the Materials Project in space group P-3m1, lies 55 meV per atom below the crystal."]}, "run_times": {"this_property": ["r²SCAN single point with band energies (6 atoms, 1,296 k-points, bands at 126 k-points, spin-polarised): 36 s on 4 vCPUs (AMD EPYC).", "r²SCAN single point with band energies, 4 runs (6 atoms, 1,296 k-points, spin-polarised): from 21 s (bands at 320 k-points) to 38 s (bands at 702 k-points) on 16 vCPUs, summing to 1.9 min.", "BoltzTraP2, band interpolation and Boltzmann transport, 3 runs (6 atoms, 12 bands): from 9 s (300 irreducible k-points) to 11 s (702 irreducible k-points) on 4 vCPUs (Intel Xeon), summing to 31 s.", "Together these used 34 vCPU-minutes."]}}